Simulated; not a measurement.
{"formula": "CaZn2(O2)(PO4)2", "space_group": "C2/c", "property": "effective masses", "method": {"name": "r²SCAN without spin–orbit coupling or phonons, as the bare bands' conductivity masses, averaged over each edge's carriers at 300 K", "program": "The DFT code and BoltzTraP2 26.3.1", "known_error": "We have no test on magnets or on bands as narrow as its electrons' and holes', whose masses depend strongly on the functional, and whose real carriers often hop as small polarons."}, "notes": ["A carrier's mass is the harmonic mean over directions.", "The distance to the next band is the least at one k-point, among the states within 0.1 eV of the edge.", "The moments are held in their order, which a real crystal may have lost at 300 K. Another order, even of nearly the same energy, can halve or double a heavy mass.", "Values are capped at 50 mₑ. A heavier mass is only rough, and the interpolation's noise can make it far too light.", "Coordinates of k are in the reciprocal axes of the conventional cell.", "The remaining notes are on the crystal's structure and ground state.", "Where the moments lie on non-metals, the gap in r²SCAN can be far narrower than a hybrid functional's.", "r²SCAN can choose the wrong magnetic order, or give one to a crystal that really has none."], "caution": "Some of these results are doubtful; see the notes after them.", "values": {"electron_mass_mₑ": "over 50", "electron_masses_by_direction_mₑ": {"at 2° from c": "over 50", "along b": "over 50", "at 2° from the normal to the bc plane": "over 50"}, "electron_density_of_states_mass_mₑ": 29, "effective_density_of_conduction_states_at_300_K_per_cm3": 3.9e+21, "conduction_bottom_at": "zone-boundary point k = (0.5, 0.5, −0.5)", "distance_to_the_next_conduction_band_of_its_spin_eV": 0.2, "hole_mass_mₑ": 12, "hole_masses_by_direction_mₑ": {"at 3° from the normal to the ab plane": 9.7, "along b": 11, "at 3° from a": 16}, "hole_density_of_states_mass_mₑ": 18, "effective_density_of_valence_states_at_300_K_per_cm3": 2e+21, "valence_top_at": "zone-boundary point k = (0.5, 0.5, 0)", "distance_to_the_next_valence_band_of_its_spin_eV": 0.0}, "structure": {"cell": {"a": 17.415, "b": 7.445, "c": 6.649, "beta": 109.12}, "sites": [["Ca", "4e", 0, 0.1209, 0.25], ["Zn", "8f", 0.2132, 0.4906, 0.4694], ["P", "8f", 0.1489, 0.1777, 0.6705], ["O", "8f", 0.0221, 0.4388, 0.0417], ["O", "8f", 0.0737, 0.0585, 0.6099], ["O", "8f", 0.1447, 0.2833, 0.4662], ["O", "8f", 0.1519, 0.2983, 0.857], ["O", "8f", 0.2275, 0.0576, 0.7322]], "relaxed_in": "r²SCAN", "starting_structure": "a calculated one from the Alexandria database"}, "ground_state": {"method": "r²SCAN", "program": "dft", "energy_above_hull_meV_per_atom": 36, "magnetic_order": "antiferromagnetic"}, "notes_on_the_results": {"notes": ["The conduction band comes within 0.02 eV of its bottom at the zone-boundary point k = (0.5, 0.5, 0) too.", "Electrons, whose edge lies at the zone-boundary point k = (0.5, 0.5, −0.5): 690 mₑ at 2° from c, 2200 along b and 5400 at 2° from the normal to the bc plane, with a harmonic mean of 1400. Their band comes within 0.02 eV of that edge at the zone-boundary point k = (0.5, 0.5, 0), where the gap counts as direct. Their density-of-states mass, with all bands and valleys, is 29.1 mₑ. At the edge's own wavevector, the next band of its spin lies 0.22 eV higher. Among the states within 0.1 eV of the edge, that vertical distance falls to about 0.20 eV.", "The valence band comes within 0.02 eV of its top at the zone-boundary point k = (0.5, 0.5, 0) too.", "HSE06 puts the conduction bottom at zone-boundary point k = (1, 0, −0.5), so the electrons' masses may differ from these.", "HSE06 puts the valence top at zone-boundary point k = (1, 0, −0.5), so the holes' masses may differ from these.", "The gap of these bands, 1.83 eV, is well under HSE06's, 3.45, so their edges may be other states than the real ones, or have other shapes."]}, "run_times": {"this_property": ["r²SCAN single point with band energies, 6 runs (30 atoms, 84 k-points, spin-polarised): from 34 s (bands at 1 k-point) to 3.0 min (bands at 320 k-points) on 16 vCPUs (AMD EPYC), summing to 9.7 min.", "BoltzTraP2, band interpolation and Boltzmann transport (30 atoms, 18 bands, 612 irreducible k-points): 13 s on 4 vCPUs (AMD EPYC).", "Together these used 2.6 vCPU-hours."]}}